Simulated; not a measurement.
{"series": "Cu(acac)2* → Cu(CH3C(O)CHC(CH2)O)(acac)* + H* (acac is acetylacetonate, C5H7O2) on θ-CuAl₂(001)", "what_changes": "the layer that covers the face", "about": "These values are gathered from the members' own records, and the series may have further members that aren't given here. A pair of members is compared in the methods that have both. The methods disagree on it if two put it in opposite orders, each by more than any stated margin, and it's otherwise too close to tell if one is within that margin. Signs are counted likewise. A percentage is null where the mean size is within the margin. Agreement between methods doesn't show that they're right.", "quantities": [{"quantity": "the top above the free molecule, in eV", "methods_and_checks": ["Plane-wave PAW DFT. rev-vdW-DF2 made the structures and vibrations, from starts that learned potentials proposed, and r²SCAN+rVV10, optB88-vdW and RPBE are single points on those structures. optB88-vdW is close kin to rev-vdW-DF2, so their agreement shows little. RPBE has no dispersion, so it binds large fragments too weakly, to the slab and to each other. A star marks what is adsorbed. Energies are electronic, with no zero-point energy unless they say so. PET-MAD ran with D3 dispersion. A covered cell keeps its whole layer, and no barrier to getting through that is counted. Against 15 barriers of small molecules on Ru, Rh, Ir and NiAl, derived from measurements (three are those of functionals that match molecular beams, one of them RPBE), the mean absolute error was 0.41 eV (46% of the mean size) in rev-vdW-DF2, 0.50 (55%) in r²SCAN+rVV10, 0.35 (39%) in optB88-vdW and 0.16 (18%) in RPBE. On average rev-vdW-DF2 put the 7 from the gas 0.56 eV (77%) too low, the 5 splittings on the surface 0.29 eV (31%) too low and the 3 recombinations 0.28 eV (22%) too high. In rev-vdW-DF2, 29 differences between them of over 0.2 eV (0.87 on average) were 58% off, and 86% had the right sign. So rev-vdW-DF2 missed our pass mark (0.2 eV and 25%, with differences under 50% off and 85% right in sign). RPBE met it. Trends between faces are barely tested. No measured case had a halogen, a precursor or a large ligand, or was on Mo or a silicide. That check is of clean faces. Among spectators only two values were checked, water's binding among O on Ru and CO's barrier to burning among O on Rh (with 0.44 of a layer, against the measured 0.5), and the mean absolute error was 0.18 eV (20% of the mean size) in rev-vdW-DF2, 0.33 (37%) in r²SCAN+rVV10, 0.18 (21%) in optB88-vdW and 0.27 (30%) in RPBE. These are too few for a pass."], "members": [{"member": "none", "rev-vdW-DF2": -3.51, "r²SCAN+rVV10": -3.36, "optB88-vdW": -3.79, "RPBE": -1.34}, {"member": "acac*, 2 in the cell, or 1.1 a nm² (acac is acetylacetonate, C5H7O2)", "note": "Its own record lists doubts.", "rev-vdW-DF2": -3.93, "r²SCAN+rVV10": -3.83, "optB88-vdW": -4.37, "RPBE": -0.81}, {"member": "CH3CH(CH2)CH3*, 3 in the cell, or 1.6 a nm² (CH3CH(CH2)CH3 is isobutyl, C4H9)", "note": "Its own record lists doubts.", "rev-vdW-DF2": -3.93, "r²SCAN+rVV10": -3.9, "optB88-vdW": -4.4, "RPBE": -0.88}, {"member": "acac*, 3 in the cell, or 1.6 a nm² (acac is acetylacetonate, C5H7O2)", "note": "Its own record lists doubts. ", "rev-vdW-DF2": -3.03, "r²SCAN+rVV10": -3.03, "optB88-vdW": -3.48, "RPBE": 0.67}, {"member": "C2H5*, 5 in the cell, or 2.7 a nm²", "note": "Its own record lists doubts.", "rev-vdW-DF2": -3.58, "r²SCAN+rVV10": -3.8, "optB88-vdW": -4.01, "RPBE": -0.47}, {"member": "CH3CH(CH2)CH3*, 5 in the cell, or 2.7 a nm² (CH3CH(CH2)CH3 is isobutyl, C4H9)", "note": "Its own record lists doubts. ", "rev-vdW-DF2": -3.44, "r²SCAN+rVV10": -3.72, "optB88-vdW": -3.94, "RPBE": 0.96}, {"member": "CH3*, 7 in the cell, or 3.8 a nm²", "note": "Its own record lists doubts.", "rev-vdW-DF2": -3.54, "r²SCAN+rVV10": -3.88, "optB88-vdW": -3.88, "RPBE": 0.01}, {"member": "C2H5*, 10 in the cell, or 5.5 a nm²", "note": "Its own record lists doubts. ", "rev-vdW-DF2": 0.32, "r²SCAN+rVV10": 0.28, "optB88-vdW": -0.05, "RPBE": 5.0}, {"member": "CH3*, 10 in the cell, or 5.5 a nm²", "note": "Its own record lists doubts. ", "rev-vdW-DF2": -2.43, "r²SCAN+rVV10": -2.63, "optB88-vdW": -2.7, "RPBE": 1.36}, {"member": "Al*, 29 in the cell, or 15.9 a nm²", "note": "Its own record lists doubts.", "rev-vdW-DF2": -3.05, "r²SCAN+rVV10": -3.1, "optB88-vdW": -3.23, "RPBE": -1.05}, {"member": "H*, 30 in the cell, or 16.4 a nm²", "note": "Its own record lists doubts. ", "rev-vdW-DF2": -2.37, "r²SCAN+rVV10": -2.37, "optB88-vdW": -2.7, "RPBE": 0.9}, {"member": "Cu*, 40 in the cell, or 21.9 a nm²", "note": "Its own record lists doubts. ", "rev-vdW-DF2": -2.5, "r²SCAN+rVV10": -3.41, "optB88-vdW": -2.58, "RPBE": 0.63}], "agreement": {"margin": 0.05, "all methods but RPBE": {"on_each_member's_sign": {"agree": 11, "disagree": 0, "too_close_to_tell": 1}, "on_each_pair's_order": {"agree": 51, "disagree": 8, "too_close_to_tell": 7}}, "all methods": {"on_each_member's_sign": {"agree": 5, "disagree": 5, "too_close_to_tell": 2}, "on_each_pair's_order": {"agree": 40, "disagree": 21, "too_close_to_tell": 5}}, "r²SCAN+rVV10 against rev-vdW-DF2": {"on_each_member's_sign": {"agree": 12, "disagree": 0}, "on_each_pair's_order": {"agree": 55, "disagree": 3, "too_close_to_tell": 8}, "mean_difference": -0.147, "mean_absolute_difference_as_percent_of_the_mean_size": 6.5, "mean_absolute_difference_in_changes_between_members_as_percent_of_their_mean_size": 25.7}, "optB88-vdW against rev-vdW-DF2": {"on_each_member's_sign": {"agree": 11, "disagree": 0, "too_close_to_tell": 1}, "on_each_pair's_order": {"agree": 57, "disagree": 4, "too_close_to_tell": 5}, "mean_difference": -0.345, "mean_absolute_difference_as_percent_of_the_mean_size": 11.6, "mean_absolute_difference_in_changes_between_members_as_percent_of_their_mean_size": 12.7}, "RPBE against rev-vdW-DF2": {"on_each_member's_sign": {"agree": 6, "disagree": 5, "too_close_to_tell": 1}, "on_each_pair's_order": {"agree": 49, "disagree": 12, "too_close_to_tell": 5}, "mean_difference": 3.33, "mean_absolute_difference_as_percent_of_the_mean_size": 112.2, "mean_absolute_difference_in_changes_between_members_as_percent_of_their_mean_size": 77.9}}}]}